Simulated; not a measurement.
{"formula": "Sr2Zn3Ga5", "space_group": "P-4m2", "property": "relaxed structure and formation energy", "method": {"name": "r²SCAN", "program": "dft", "known_error": "On alloys and other crystals with few anions or none in our tests, it missed measured formation enthalpies by 0.05 eV per atom and volumes by 1.5% on average. Its competing phases and elements may have used any of our builds. Put on one zero, their energies agreed within 0.13 meV per atom in nine of ten, but about one magnetic run in fifty ended in another state."}, "notes": ["A learned potential took the relaxation's first steps, and DFT finished it. No distortion of lower symmetry was looked for, except any that an order of spins or orbitals brings, so the crystal may be unstable against one.", "The hull is built from a list of measured and predicted phases of these elements, in the same method. Most of those were relaxed by a learned potential and then loosely by DFT, which in a few left the potential's cell as it was.", "The states at the Fermi level are averaged over about 0.1 eV.", "A label such as Zn1 counts that element's sites, in the structure's order.", "The formation energy is relative to fcc Sr (ferromagnetic in r²SCAN, unlike the real metal; the moments lower that metal by about 8 meV per Sr atom), hcp Zn and α-Ga."], "values": {"formation_energy_eV_per_atom": -0.411, "energy_above_hull_meV_per_atom": 25, "cohesive_energy_eV_per_atom": 2.63, "band_gap_eV": 0.0, "states_at_fermi_level_per_eV_per_atom": 0.35, "unenhanced_sommerfeld_coefficient_mJ_per_K2_per_mol_of_atoms": 0.83, "density_g_per_cm3": 5.87, "volume_Å3_per_atom": 20.37, "magnetic_order": "none", "dimensions_of_bonding": 3, "is_polar": false, "nearest_neighbours_Å": {"Zn–Ga": 2.53, "Zn–Zn": 2.58, "Ga–Ga": 2.64, "Sr–Ga": 3.3}, "neighbours": {"Sr": "10 Ga (4 at 3.30, 2 at 3.46 and 4 at 3.48 Å) and 6 Zn (4 at 3.33 and 2 at 3.46 Å)", "Zn1": "4 Zn at 2.58 Å, 4 Ga at 3.07 Å and 4 Sr at 3.46 Å [distorted cuboctahedron]", "Zn2": "3 Ga (1 at 2.53 and 2 at 2.58 Å), 2 Zn at 2.58 Å and 4 Sr at 3.33 Å", "Ga1": "8 Zn (4 at 2.58 and 4 at 3.07 Å) and 4 Sr at 3.46 Å [distorted cuboctahedron]", "Ga2 and Ga3": "8 Ga (4 at 2.64 and 4 at 3.07 Å) and 4 Sr at 3.48 Å [distorted cuboctahedron]", "Ga4": "1 Zn at 2.53 Å, 4 Ga at 2.64 Å and 4 Sr at 3.30 Å"}, "lowest_mixture_of_other_formulas": [{"formula": "SrZn2Ga2", "space_group": "I4/mmm", "share_of_atoms": 0.667, "formation_energy_eV_per_atom": -0.419, "structure_is_by_analogy": true}, {"formula": "Sr2ZnGa7", "space_group": "P-4m2", "share_of_atoms": 0.333, "formation_energy_eV_per_atom": -0.468, "structure_is_from": "Alexandria"}], "energy_above_that_mixture_meV_per_atom": 25}, "structure": {"cell": {"a": 4.335, "c": 10.842}, "sites": [["Sr", "2g", 0, 0.5, 0.2487], ["Zn", "1a", 0, 0, 0], ["Zn", "2g", 0, 0.5, 0.8716], ["Ga", "1b", 0.5, 0.5, 0], ["Ga", "1c", 0.5, 0.5, 0.5], ["Ga", "1d", 0, 0, 0.5], ["Ga", "2g", 0, 0.5, 0.6383]], "relaxed_in": "r²SCAN", "before_relaxation": {"source": "a calculated one from the Alexandria database", "space_group": "P-4m2", "cell": {"a": 4.398, "c": 10.936}, "sites": [["Sr", "2g", 0, 0.5, 0.2482], ["Zn", "1a", 0, 0, 0], ["Zn", "2g", 0, 0.5, 0.8718], ["Ga", "1b", 0.5, 0.5, 0], ["Ga", "1c", 0.5, 0.5, 0.5], ["Ga", "1d", 0, 0, 0.5], ["Ga", "2g", 0, 0.5, 0.6389]]}}, "notes_on_the_results": {"notes": ["Another structure of this formula, one from Alexandria in space group Ibam, lies 20 meV per atom below the crystal. That structure has a formation energy of −0.430 eV per atom and 20.2 Å³ per atom, and is listed with 20 atoms in its primitive cell. On its own mesh of k-points, that structure's gap is zero in r²SCAN.", "No lower state came from starting with parallel spins."]}, "run_times": {"relaxation_and_ground_state": ["The learned potential PET-MAD, first guess at the structure, which DFT may not use (10 atoms): 8 s on 4 vCPUs (AMD EPYC).", "r²SCAN single point, 5 runs (10 atoms): from 13 s (64 k-points, spin-polarised) to 24 s (432 k-points) on 4 vCPUs (AMD EPYC), summing to 90 s.", "r²SCAN relaxation, 2 runs (10 atoms, 5 steps): 11 s (196 k-points) and 14 s (432 k-points) on 16 vCPUs (AMD EPYC).", "r²SCAN single point with band energies (10 atoms, 256 k-points, bands at 121 k-points): 15 s on 16 vCPUs (AMD EPYC).", "Together these used 17 vCPU-minutes."]}}